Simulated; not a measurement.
{"formula": "Sb2Te3", "space_group": "R-3m", "property": "point defect", "of": {"defect": "interstitial Ti"}, "method": {"name": "r²SCAN+rVV10 supercell at one k-point, searched from several starting structures in PBEsol, corrected for its size, and set against HSE06's band edges, with the energies of the states that are stable or nearly so from a larger supercell of 95 atoms", "program": "VASP 6.6.1, with our DFT code for the band edges and the permittivity, and pydefect 0.10.1 for the correction", "known_error": "Twenty-nine levels of Ti to Cu, nearly all in tetrahedral semiconductors, were 0.2 eV from measured ones on average, but both in gaps of over 3.5 eV were 0.8 too high; formation energies were 0.5 eV off for Schottky and Frenkel pairs, nearly all in halides, and a like calculation of neutral oxygen vacancies was 0.8 eV off; those tests had no larger supercell. This method failed a later check on impurities in Ge, which was that check's only host with a gap under 1 eV. It missed 7 of 21 measured levels, and we allowed at most a fifth. With each missed one put at a band edge, it was off by 24% of the gap on average, and a guess of mid-gap by 23%. That leaves out 9 more, which it hadn't settled or hadn't been run for."}, "notes": ["The remaining notes are on the crystal's structure and ground state.", "The ground state's two gaps alone don't show whether spin–orbit coupling has inverted the bands.", "Without spin–orbit coupling, a narrow gap in r²SCAN+rVV10 of a compound of Sb, Te, Hg or Tl can be too wide as well as too narrow.", "With spin–orbit coupling a gap in r²SCAN+rVV10 is usually too narrow, unless the bands are inverted, so it needn't be nearer the real one than the gap without."], "caution": "Some of these results are doubtful; see the notes after them.", "structure": {"cell": {"a": 4.284, "c": 30.999}, "sites": [["Sb", "6c", 0, 0, 0.3971], ["Te", "3a", 0, 0, 0], ["Te", "6c", 0, 0, 0.2148]], "relaxed_in": "r²SCAN+rVV10", "starting_structure": "a measured one from the Crystallography Open Database"}, "values": {"host_band_gap_eV": 0.43, "stable_charges": [3, 2, 1, 0], "further_charges_may_be_stable": true, "transition_levels": [{"charges": "+3/+2", "above_valence_band_eV": 0.12, "below_conduction_band_eV": 0.32}, {"charges": "+2/+1", "above_valence_band_eV": 0.41, "below_conduction_band_eV": 0.03}, {"charges": "+1/0", "above_valence_band_eV": null, "below_conduction_band_eV": null}], "formation_energy_with_fermi_level_at_valence_band_top_eV": {"+4": 1.68, "+3": 1.48, "+2": 1.6, "+1": 2.01, "0": null}, "formation_energy_with_fermi_level_in_mid_gap_eV": 2.03, "growth_for_these_energies": {"favours_the_defect": "most", "chemical_potentials_from_elements_at_0_K_eV": {"Ti": -2.04}, "in_equilibrium_with": ["elemental Sb", "solid TiTe₂ from the Materials Project"]}, "unpaired_electrons": {"+3": 1, "+2": null, "+1": null}}, "ground_state": {"method": "r²SCAN+rVV10", "program": "our DFT code", "energy_above_hull_meV_per_atom": 0, "magnetic_order": "none"}, "notes_on_the_results": {"notes": ["Charges from +4 to 0 were calculated, in a supercell of 50 atoms whose images lie 11.3 Å apart. There, at one mean-value k-point, away from Γ, VASP relaxed 22 defect structures with PBEsol, and then, with r²SCAN+rVV10, the best at each charge that the defect held. A relaxation stops, often at its first step in the second functional, once it is predicted to gain under 4 meV more in the first or 8 meV in the second, and that gain is counted. One that runs out of steps may have up to 50 meV left. The size correction (after Kumagai and Oba) uses a static permittivity of 26 to over 200 by axis, from our DFT code's perturbation theory with r²SCAN. That functional gives this crystal a direct gap of only 0.31 eV, so the permittivity is a rough one, from a coarse k-mesh that avoids the points of high symmetry.", "Aligned by the mean electrostatic potential, HSE06's valence-band top lies 0.12 eV below r²SCAN+rVV10's, and its conduction-band bottom 0.04 eV above r²SCAN+rVV10's, whose gap is 0.28 eV with the supercell's settings. These values leave out spin–orbit coupling, which narrows the ground state's gap by 0.20 eV. Unless it is said below, a deep level stays put while those edges move, so its depth changes by that edge's shift.", "With r²SCAN+rVV10, VASP also relaxed the states that are stable or nearly so in a larger supercell, of 95 atoms whose images lie 14.9 Å apart, and corrected them likewise. That changed their energies by +0.08 eV at +4, −0.17 eV at +3, −0.04 eV at +2, +0.09 eV at +1 and +0.22 eV at 0. The results include those changes, while the structures and any other state's energy are the first cell's. Counting from the valence-band top, the first cell alone gave (+4/+2) at 0.02 eV; (+2/+1) at 0.28 eV; (+1/0) not settled. A still larger cell might move (+3/+2) and (+2/+1) by up to as much again, either way.", "The level (+1/0) isn't given: a further electron may well be held like the one before it, but this method can't show how deeply. It isn't known whether the defect can turn negative.", "At a charge of +3, with one unpaired electron and 76% of the atoms' spin on one Ti, it has 5 Te at 2.68 to 2.90 Å and 1 Sb at 2.99 Å. At a charge of +2, with two unpaired electrons and 81% of the atoms' spin on one Ti, it has 6 Te at 2.83 to 3.01 Å and 1 Sb at 3.02 Å. At a charge of +1, with one unpaired electron and 70% of the atoms' spin on one Ti, it has 6 Te at 2.75 to 3.30 Å and 1 Sb at 2.78 Å.", "At a charge of +4 it or the atoms near it can rearrange, but the best such structure that was found misses being stable by 0.19 eV where it comes nearest: it has 4 Te at 2.68 to 2.75 Å and 4 Sb at 2.95 to 3.17 Å.", "From its element at 0 K, whatever else that would form, it costs 2.05 eV less.", "Where Ti has a partly filled d or f shell, its levels are less sure, since r²SCAN misplaces such a shell. The spin isn't settled, since in the first supercell, with no unpaired electrons the charge of +2 lies only about 0.12 eV higher than with two; and with three unpaired electrons the charge of +1 lies only about 0.01 eV higher than with one. That near the valence-band top, and at so high a charge, (+3/+2) may not lie in the gap at all, given the error of the correction for the cell's size. Not every starting structure settled in the search for a distortion that traps an electron at a charge of +4, so a lower state at a charge of +3 may have been missed.", "These further numbers aren't settled. By r²SCAN+rVV10's own states, at +4, +3, +2, +1 and 0, (+1/0) lies 0.14 eV inside the conduction band.", "These numbers aren't settled, and are only for information. With the Fermi level at the valence-band top, the formation energy came out at 2.44 eV or less at a charge of 0. A bound isn't a run's energy, but that of the next charge with a weakly bound carrier added.", "The level (+3/+2) lies inside r²SCAN's own valence band, and would leave the gap if it moved with that edge to HSE06's. Each charge's spin was chosen at a k-point that splits degenerate levels, and in PBEsol unless another came close there, so a higher one may be the true one. Only its likeliest places were calculated, so a lower one may have been missed. Only the nearest neighbours are listed, so longer bonds may be left out.", "This defect has no settled list of stable charges in HSE06 or DD-RSH-CAM, so the functionals aren't compared on those, or on whether it has donor or acceptor levels. The one level that can be compared is (+3/+2): r²SCAN+rVV10, HSE06 and DD-RSH-CAM put it 28%, 56% and 37% of the way up their gaps, and differ by 28% of the gap. Levels that aren't settled in r²SCAN+rVV10, HSE06 or DD-RSH-CAM are left out of this comparison, and the functionals may differ more on those. These results aren't independent: each hybrid starts from r²SCAN+rVV10's structures and spins and tries no other charge, and r²SCAN+rVV10 takes HSE06's band edges.", "The remaining notes are on the crystal's structure and ground state.", "Learned potentials relaxed some other structures of this formula and put them higher, and DFT didn't calculate them, so one may still be lower."]}, "run_times": {"this_property": ["Our DFT code, r²SCAN single point, 2 runs (5 atoms): 3 s (64 k-points) and 5 s (338 k-points) on 4 vCPUs (AMD EPYC 9R45).", "Our DFT code, r²SCAN single point with band energies (5 atoms, 169 k-points, bands at 88 k-points): 3 s on 16 vCPUs (Intel Xeon).", "Our DFT code, r²SCAN single point with band energies, 4 runs (5 atoms): from 3 s (121 k-points, bands at 4 k-points) to 5 s (169 k-points, bands at 23 k-points) on 4 vCPUs, summing to 16 s.", "Our DFT code, HSE06 single point with band energies (5 atoms, 100 k-points, bands at 8 k-points): 64 s on 16 vCPUs (AMD EPYC).", "Our DFT code, r²SCAN DFPT permittivity and Born charges with their ground state (5 atoms, 50 k-points): 73 s on 4 vCPUs (AMD EPYC).", "Our DFT code, r²SCAN DFPT Γ-point phonons with their ground state (5 atoms, 50 k-points): 2.5 min on 4 vCPUs (AMD EPYC).", "pydefect, finite-size charge corrections, 27 runs: 2 to 5 s each on 4 vCPUs, summing to 66 s.", "Its runs, timed or not, include those on the perfect crystal, and any on an element, but not those behind its hull of competing phases."]}}